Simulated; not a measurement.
{"formula": "Sb2S3", "space_group": "Pnma", "property": "an insulator's gap by GW with its levels iterated, and r²SCAN's screening held", "method": {"name": "evGW₀, starting from the crystal as relaxed in r²SCAN+rVV10", "program": "VASP 6.6.1; our DFT code", "as_run": ["evGW₀, by VASP on top of our DFT code's G₀W₀, on the structure that r²SCAN+rVV10 relaxed in our DFT code, without spin–orbit coupling or phonons. The levels in G are iterated, while the orbitals and the screening stay r²SCAN's."], "by_quantity": ["band gap, least direct gap: evGW₀"], "in_general": "The quasiparticle levels are put back into the Green's function until they reproduce themselves, while the orbitals and the screening stay r²SCAN's. That suits s and p semiconductors, and fails where r²SCAN's bands are poor. Spin–orbit coupling and phonons are left out. On nine simple solids it missed measured gaps, with phonons' effect removed, by 0.1 eV on average and 0.4 at worst. Our DFT code calculates the first step and VASP the further cycles. Our own scripts extrapolate the first step in plane waves and k-points, add the cycles' change, and interpolate onto denser bands."}, "notes": ["evGW₀, by VASP on top of our DFT code's G₀W₀, on the structure that r²SCAN+rVV10 relaxed in our DFT code, without spin–orbit coupling or phonons. The levels in G are iterated, while the orbitals and the screening stay r²SCAN's.", "Spin–orbit coupling on Sb can narrow the gap by tenths of an eV or more where its p or d states form a band edge, above all a degenerate one."], "structure": {"cell": {"a": 11.479, "b": 3.842, "c": 11.214}, "sites": [["Sb", "4c", 0.0289, 0.25, 0.1732], ["Sb", "4c", 0.3526, 0.25, 0.965], ["S", "4c", 0.0496, 0.25, 0.6223], ["S", "4c", 0.2046, 0.25, 0.3091], ["S", "4c", 0.376, 0.25, 0.5608]], "relaxed_in": "r²SCAN+rVV10", "starting_structure": "a measured one from the Crystallography Open Database"}, "values": {"band_gap_by_evGW₀_in_eV": 1.97, "least_direct_gap_by_evGW₀_in_eV": 2.1}, "notes_on_the_results": {"notes": ["Band gap by evGW₀: 1.97 eV, indirect, from Γ to the zone-boundary point k = (0, 0, 0.5). At their nearest, the two edges' k-points lie 0.28 Å⁻¹ apart. The least direct gap is 2.10 eV, at Γ. Here k is in the reciprocal axes of the conventional cell.", "Between the two edge states r²SCAN gives a gap of 1.50 eV, one step of GW from it gives 1.92 and evGW₀ gives 1.97.", "One step keeps only the share Z of the correction, 0.76 at the top and 0.78 at the bottom, and iterating the levels restores part of the rest.", "Convergence: the first step is our DFT code's, extrapolated in its k-mesh and basis, with a remainder that is fitted to higher cutoffs in small cells. What the cycles add to it is VASP's, on 4 k-points with the screening cut off at 100 eV. The numerical error is about ±0.09 eV, its largest part from the first step's extrapolations."], "on_the_method": {"caveats": ["The numerical error is about ±0.09 eV, its largest part from the first step's extrapolations."], "uncertainty_of_the_calculation": {"band gap": "0.09 eV"}}}, "run_times": {"this_calculation": ["Our DFT code, G₀W₀@r²SCAN quasiparticle energies with their ground state, 3 runs (20 atoms): from 2.9 min (2 k-points, 1,219 bands, 100 eV screening cutoff) to 19 min (2 k-points, 1,328 bands, 105 eV screening cutoff) on 4 vCPUs (Intel Xeon), summing to 28 min.", "Our DFT code, G₀W₀@r²SCAN quasiparticle energies with their ground state, 2 runs (20 atoms): 6.3 min (2 k-points, 2,500 bands, 165 eV screening cutoff) and 11 min (12 k-points, 1,219 bands, 100 eV screening cutoff) on 16 vCPUs (Intel Xeon).", "Our DFT code, G₀W₀@r²SCAN quasiparticle energies with their ground state (20 atoms, 2 k-points, 4,828 bands, 260 eV screening cutoff): 16 min on 60 vCPUs (AMD EPYC).", "Our DFT code, r²SCAN+rVV10 single point with band energies, 2 runs (20 atoms, 20 k-points): 16 s (bands at 1 k-point) and 17 s (bands at 4 k-points) on 4 vCPUs (Intel Xeon)."]}}